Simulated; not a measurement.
{"material": "amorphous Al₉₃Si₇ oxide", "nominal_atomic_percent": {"Al": 36.69, "O": 60.55, "Si": 2.76}, "how_its_cells_were_made": "The learned potential PET-MAD-S 1.6 cooled 6 melts of about 99 atoms (starting temperature 3100 to 3400 K) at 69 to 75 K/ps, with its pressure corrected to DFT's, to 45% of their starting temperature, and then to 300 K in a few ps. VASP, in r²SCAN+rVV10 without spin, then relaxed each glass's atoms and volume at 0 K. Springs kept the hot anions from pairing. So fast a quench leaves more disorder than a real glass has, and the composition may really crystallise or unmix.", "cell": "Number 4 of 6. One cell's values scatter about the glass's.", "atoms_in_the_cell": {"Al": 36, "O": 60, "Si": 3}, "structure": {"method": "A learned potential's quench, last relaxed in r²SCAN+rVV10 by our DFT code.", "cubic_cell_side_angstrom": 10.096, "positions_angstrom": {"Al": [[3.03, 8.64, 0.29], [9.53, 0.47, 7.5], [7.94, 6.0, 4.56], [7.57, 2.24, 9.33], [8.63, 8.54, 4.82], [4.61, 2.93, 9.74], [0.22, 3.78, 8.93], [7.89, 9.36, 9.97], [3.33, 4.72, 7.31], [3.59, 0.73, 2.81], [7.45, 0.76, 5.5], [2.05, 2.62, 4.21], [1.66, 2.18, 6.86], [1.82, 1.29, 9.97], [7.96, 7.15, 1.6], [6.71, 7.83, 7.14], [4.2, 7.45, 7.73], [6.09, 4.83, 8.23], [2.56, 9.75, 7.73], [3.81, 3.96, 2.01], [4.9, 6.7, 2.16], [9.09, 2.1, 1.41], [4.46, 1.34, 5.71], [7.08, 4.48, 1.29], [2.94, 5.67, 4.47], [6.28, 9.4, 2.77], [2.62, 5.98, 10.08], [4.2, 8.43, 4.72], [5.65, 4.29, 5.25], [9.17, 3.0, 3.92], [6.08, 2.42, 2.92], [8.3, 3.36, 6.58], [0.23, 8.24, 9.35], [1.13, 7.66, 3.37], [5.4, 0.26, 8.14], [0.64, 4.52, 5.84]], "O": [[2.6, 8.28, 6.7], [6.41, 6.12, 1.49], [6.51, 5.2, 4.11], [0.63, 1.19, 1.17], [1.54, 6.08, 5.94], [8.37, 1.91, 7.7], [3.16, 6.15, 8.32], [0.22, 7.68, 7.67], [9.39, 9.75, 9.0], [7.98, 2.38, 5.12], [9.13, 4.69, 4.86], [3.0, 2.31, 5.66], [3.85, 7.1, 0.83], [4.12, 8.87, 8.8], [8.71, 9.82, 6.14], [4.14, 5.16, 5.77], [8.41, 7.29, 3.41], [1.87, 9.74, 9.35], [6.0, 0.77, 6.44], [7.91, 1.01, 0.52], [1.63, 7.47, 0.01], [5.4, 2.66, 4.59], [7.02, 8.73, 1.37], [5.86, 6.55, 8.06], [8.86, 7.76, 0.17], [1.83, 4.36, 4.34], [3.81, 0.82, 7.4], [0.46, 2.67, 5.37], [9.53, 4.33, 7.4], [1.14, 0.46, 6.91], [8.69, 5.41, 1.46], [3.08, 9.62, 1.72], [9.06, 3.12, 10.03], [3.3, 2.56, 2.89], [2.79, 7.46, 4.12], [3.49, 4.46, 0.39], [7.34, 9.69, 4.15], [3.39, 1.86, 0.18], [4.59, 3.86, 8.17], [5.46, 0.83, 2.51], [5.24, 8.04, 3.31], [7.81, 7.26, 5.88], [5.1, 8.08, 6.26], [5.47, 3.43, 1.57], [6.8, 9.14, 8.41], [9.33, 1.29, 3.11], [1.76, 0.91, 3.62], [0.11, 3.55, 2.41], [0.33, 8.08, 5.0], [1.81, 3.95, 7.22], [6.82, 4.03, 9.61], [4.04, 0.06, 4.52], [3.98, 5.39, 3.01], [1.06, 2.22, 8.67], [5.85, 1.68, 9.13], [7.71, 3.08, 2.46], [6.76, 4.23, 6.7], [0.94, 6.16, 2.49], [0.38, 8.99, 2.55], [0.92, 4.9, 0.14]], "Si": [[1.13, 7.57, 6.38], [0.58, 0.46, 2.65], [0.17, 5.02, 1.65]]}}, "density": {"method": "The volume that VASP's r²SCAN+rVV10 gave after the learned potential's quench.", "known_error": "It was 4% from the measured density (root mean square) in 45 oxide glasses and dense films.", "g_per_cm3": 3.25}, "thermal_conductivity": {"method": "Calculated by the harmonic theory of Allen and Feldman, in r²SCAN+rVV10 without spin, by our plane-wave PAW DFT code. That relaxed the cell's atoms again at its volume, to 0.003 eV/Å, and found its force constants by perturbation theory, at 500 eV and Γ. They were interpolated to 4×4×4 wavevectors, with the long-ranged forces of the Born charges. A mode's diffusivity sums its couplings to the others by the heat flux, and we gave that sum's delta function a Gaussian's standard deviation of 1.6 meV, which is four spacings of the lower half of the modes. The modes have Bose–Einstein statistics, and the structure is frozen at every temperature. Anharmonicity, the long free paths of sound waves, any electrons' heat and a film's interfaces are left out.", "known_error": "It usually reads low, and it failed its check on films. For about 55 bulk oxide glasses at room temperature, it gave a median 0.8 of the measured value, and 0.65 to 1.1 for eight in ten. About a quarter of those were measured as diffusivities, which we multiplied by our own heat capacities. For 19 oxide and nitride films the median was 0.8 too, but that range was 0.5 to 1.6, and it predicted the changes between one laboratory's films no better than assuming none. In–Zn and In–Ga–Zn oxides read 0.45 to 0.75, and no oxide of Hf or Zr could be checked. Other temperatures are nearly unchecked, and the cold values can be much lower still, as Si₃N₄'s was at 100 K.", "cautions": ["Some of these results are doubtful; see the notes after them."], "at_300_k_w_per_m_k": 1.61, "along_x_y_and_z_at_300_k_w_per_m_k": [1.56, 1.73, 1.52], "by_temperature_w_per_m_k": {"100 K": 0.58, "150 K": 0.945, "200 K": 1.23, "250 K": 1.45, "300 K": 1.61, "400 K": 1.81, "500 K": 1.93, "600 K": 2.0}, "notes_on_the_results": {"cautions": ["In this cell, halving or doubling the Gaussian changes the value at 100 K by 13%."]}}, "dielectric_response": {"method": "Perturbation theory in r²SCAN+rVV10 by our DFT code, on a shifted 2×2×2 mesh, with the ions' part from the harmonic modes at Γ. One soft mode can dominate that part in a cell.", "known_error": "These weren't themselves checked against measurements. In 356 oxide cells both constants were a median 2% above those of a method in VASP, whose static constant erred by about 25% against measured oxides. That one was 1.6 to 1.8 times too high for five of nine films with much La or Zr, and only 0.4 to 0.6 of the four highest measured constants, those of Nb₂O₅, SrTa₂O₆, LaLuO₃ and a bismuth borate.", "electronic_dielectric_constant": 2.84, "static_dielectric_constant": 8.78, "mean_born_charges_e": {"Al": 2.81, "O": -1.85, "Si": 3.23}}, "run_times": ["r²SCAN+rVV10 relaxation, perturbation theory with a field and Allen–Feldman sums in our DFT code (99 atoms): 334 s on 16 vCPUs (AMD EPYC)."]}